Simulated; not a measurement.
{"formula": "Cs3B6H12Se4Br", "space_group": "P6_3mc", "property": "second-order optical susceptibility", "method": {"name": "r²SCAN perturbation theory to third order, for the electrons at low frequency with the ions held", "program": "The DFT code, with our own scripts for the figures over directions", "known_error": "In our tests on 17 crystals with gaps over 1.5 eV in r²SCAN, a main entry was typically 15% from the one measured with infrared light and at worst 3 times it, in NaNO₂, and small entries were far rougher."}, "notes": ["The response has local fields but no excitons, and keeps r²SCAN's own gap, which is about 5.0 eV on its k-mesh, though a mesh can miss the band edges.", "d is half of χ⁽²⁾, in Voigt's notation with x along a and z along c. Symmetry, and Kleinman's at low frequency, gives the entries that aren't listed, and all change sign in the inverted crystal.", "A powder's d is Kurtz and Perry's root mean square over orientations, which ignores phase matching. The largest d is a size, without its sign.", "Miller's ratio is the powder's d over the cube of the mean linear susceptibility.", "The groups that contain hydrogen are held in one orientation here. In a real crystal such groups often turn or are disordered, which can average their share of the effect away.", "The remaining notes are on the crystal's structure and ground state.", "The gap in r²SCAN is typically 20 to 30% too narrow, by our tests."], "structure": {"cell": {"a": 10.721, "c": 8.887}, "sites": [["Cs", "6c", 0.1558, 0.8442, 0], ["B", "6c", 0.2308, 0.7692, 0.3657], ["B", "6c", 0.4363, 0.5637, 0.6689], ["H", "6c", 0.4338, 0.5662, 0.8046], ["H", "6c", 0.4963, 0.5037, 0.6174], ["H", "12d", 0.1076, 0.4044, 0.3236], ["Se", "2b", "1/3", "2/3", 0.2765], ["Se", "6c", 0.2258, 0.7742, 0.5969], ["Br", "2a", 0, 0, 0.254]], "relaxed_in": "r²SCAN", "starting_structure": "a calculated one from the Materials Project"}, "values": {"powder_d_pm_per_V": 0.49, "largest_d_with_pump_and_harmonic_polarised_alike_pm_per_V": 1.18, "light_polarised_for_that_d": "along c", "d_pm_per_V": {"d33": 1.18, "d31": -0.07}, "refractive_indices_for_light_polarised": {"across c": 1.755, "along c": 1.756}, "miller_ratio_pm_per_V": 0.054}, "ground_state": {"method": "r²SCAN", "program": "dft", "energy_above_hull_meV_per_atom": 0, "magnetic_order": "none"}, "run_times": {"this_property": ["r²SCAN DFPT Raman tensors and χ⁽²⁾ with their ground state (52 atoms, 2×2×2 k-mesh, 3×3×3 k-mesh for the density and further k-points of its own for the field's response): 2.8 min on 16 vCPUs (AMD EPYC)."]}}